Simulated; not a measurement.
{"formula": "Mg2InVN4", "space_group": "Pmn2_1", "property": "band gap under pressure", "method": {"name": "r²SCAN, from cells of slightly less and more volume with the shape and atoms relaxed, at 0 K", "program": "dft", "known_error": "In our tests of r²SCAN on nine mostly stiff crystals without moments, the gap's dE/d ln V was on average 1.0 eV from the measured one and its dE/dP 7 meV per GPa, though a soft crystal's error per GPa can be many times that."}, "notes": ["The remaining notes are on the crystal's structure and ground state.", "The gap in r²SCAN is typically 20 to 30% too narrow, by our tests."], "structure": {"cell": {"a": 6.659, "b": 5.797, "c": 5.313}, "sites": [["Mg", "4b", 0.2481, 0.1677, 0], ["In", "2a", 0, 0.3444, 0.4987], ["V", "2a", 0, 0.6735, 0.9933], ["N", "2a", 0, 0.3722, 0.0898], ["N", "2a", 0, 0.6846, 0.6562], ["N", "4b", 0.2236, 0.8234, 0.1064]], "relaxed_in": "r²SCAN", "starting_structure": "a calculated one from the Alexandria database"}, "values": {"gap_slope_with_pressure_meV_per_GPa": 20.6, "gap_slope_with_log_volume_eV": -2.95, "least_direct_gap_slope_with_log_volume_eV": -2.94, "hydrostatic_bulk_modulus_GPa": 143}, "ground_state": {"method": "r²SCAN", "program": "dft", "energy_above_hull_meV_per_atom": 10, "band_gap_eV": 2.67, "magnetic_order": "none"}, "notes_on_the_results": {"notes": ["With 2% less and more volume (steps of 0.02 in ln V), and the shape and atoms relaxed, the pressure changes by +2.98 and −2.74 GPa, which is a bulk modulus of 143 GPa. Each 1% of volume changes a by 0.29%, b by 0.33% and c by 0.38%.", "The r²SCAN gap changes by +59 meV when squeezed and by −59 meV when stretched, so dE/d ln V is −2.95 eV and dE/dP is 20.6 meV per GPa.", "The least direct gap changes by +59 meV when squeezed and by −59 meV when stretched, so its dE/d ln V is −2.94 eV and its dE/dP is 20.6 meV per GPa."]}, "run_times": {"this_property": ["r²SCAN relaxation in a fixed cell, 6 runs (16 atoms, 200 k-points): from 13 s (2 steps) to 23 s (5 steps) on 16 vCPUs (AMD EPYC), summing to 98 s.", "r²SCAN single point with band energies, 3 runs (16 atoms, 48 k-points, bands at 45 k-points): 15 to 18 s each on 4 vCPUs (AMD EPYC), summing to 50 s.", "Together these used 29 vCPU-minutes."]}}